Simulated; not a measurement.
{"formula": "Y3ZnN", "space_group": "Pm-3m", "property": "plasma frequency and Fermi velocity", "method": {"name": "r²SCAN", "program": "The DFT code and BoltzTraP2 26.3.1", "known_error": "In our tests on 28 metals, its plasma frequencies missed the measured ones by 13% in the median and were mostly too high, most of all in the magnets Fe and FeSn, at 1.7 and 2.6 times the measured."}, "notes": ["BoltzTraP2 interpolated the bands from 182 irreducible k-points. The sums over the Fermi surface are at 300 K, without spin–orbit coupling. The plasma frequency is Drude's, unscreened. All electrons are taken to have one mean free path λ, which isn't calculated. Correlations that make electrons heavier are left out."], "caution": "The crystal's structure or ground state is in some doubt; see the notes after the results.", "structure": {"cell": {"a": 4.764}, "sites": [["Y", "3c", 0, 0.5, 0.5], ["Zn", "1a", 0, 0, 0], ["N", "1b", 0.5, 0.5, 0.5]], "relaxed_in": "r²SCAN", "starting_structure": "a calculated one from the Alexandria database"}, "values": {"plasma_frequency_eV": 1.74, "rms_fermi_velocity_1e5_m_per_s": 2.43, "resistivity_times_mean_free_path_1e-16_ohm_m2": 42.4}, "ground_state": {"method": "r²SCAN", "program": "dft", "energy_above_hull_meV_per_atom": 54, "magnetic_order": "none"}, "notes_on_the_results": {"notes": ["On their own k-mesh, these sums have 0.42 states per eV and atom at the Fermi level.", "The remaining notes are on the crystal's structure and ground state.", "The crystal lies 54 meV per atom above another structure of this formula, one from Alexandria in space group Pnma."]}, "run_times": {"this_property": ["r²SCAN single point with band energies, 5 runs (5 atoms, 500 k-points): from 5 s (bands at 40 k-points) to 21 s (bands at 320 k-points) on 4 vCPUs (AMD EPYC), summing to 71 s.", "BoltzTraP2, band interpolation and Boltzmann transport, 3 runs (5 atoms, 5 bands): from 3 s (40 irreducible k-points) to 4 s (182 irreducible k-points) on 4 vCPUs (AMD EPYC), summing to 10 s.", "Together these used 5.4 vCPU-minutes."]}}